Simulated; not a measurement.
{"material": "amorphous SiO₂/largely crystalline HfO₂ with an oxide layer of 75% Tl and 25% Ti", "family": "dipole layers between amorphous silica and largely crystalline hafnia", "design": {"dopant": "Tl", "codopant": "Ti", "share": 25}, "added_cations_1e14_per_cm2": {"Ti": 1.81, "Tl": 5.44}, "method": "Learned potentials made this structure. NEP89 quenched the two films, and PET-MAD relaxed them, and then, with every mass set to 25 u, melted the middle of the stack at 5000 K, held it at 3200 K for 4.5 ps, cooled it to 1400 K in 9 ps and then to 100 K, and relaxed it. r²SCAN at 500 eV (PAW, Γ point, dipole correction) then relaxed it for up to 12 steps, towards 0.12 eV/Å. Atoms tagged 0 stayed where the potentials put them, and those tagged 2 moved as one body. The undoped stacks' and crystalline oxides' values were calculated beforehand in the DFT code, with the same PAW files. A threshold shift is the vacuum step of a blank, which is the same stack with a layer of HfO₂, less this stack's.", "check_against_measurements": "This method missed its check: for six elements, differences between mean shifts were 0.32 V off, where 0.25 was allowed and predicting no change gives 0.44. That supports a large change's direction, and not its size. The other quantities are unchecked. Measured with Ti alone, in other stacks: about +0.25 V for 1 nm of its oxide (Maeng et al., Applied Physics Letters 96, 082905, 2010). No measured shift was compared for Tl.", "limits": "There is no silicon channel, gate metal or fixed charge, and the layer was put at the interface by hand. The potentials have no explicit long-range electrostatics. PET-MAD's energies favour large dipoles more than r²SCAN's do, so it probably exaggerates differences between layers. The slab's free faces can set its gap. The melt's height is fixed by an assumed volume for each oxide, which the added thickness mostly repeats.", "note": "This is one small glass. Its step scatters from glass to glass by 0.6 to 1.2 V, depending on the layer, so only the mean of many is a prediction. A state's shares are as the DFT code divides it among the atoms, and another division would give other shares.", "zero_of_the_shifts": "The blank only adds HfO₂ to HfO₂, which should shift nothing, yet its vacuum step lies 0.26 ± 0.05 V from that of the stack with no layer, for an unknown cause. So the zero of these shifts is unsure by about that much, and those from the blank were mostly more negative than the measured ones.", "threshold_shift_of_all_cells_V": {"mean": -0.962, "standard_error": 0.072, "cells": 125, "mean_from_the_stack_with_no_layer": -0.69}, "r2SCAN": {"vacuum_step_hafnia_less_silica_eV": -0.413, "slab_gap_eV": 3.186, "highest_filled_state_shares": {"O": 0.52, "Si": 0.01, "Hf": 0.02, "Tl": 0.44, "Ti": 0.01}, "lowest_empty_state_shares": {"O": 0.2, "Si": 0.0, "Hf": 0.04, "Tl": 0.02, "Ti": 0.74}, "threshold_shift_V": -0.938, "largest_force_left_eV_per_angstrom": 0.078, "dopants": {"Ti": {"effective_coordination_number": 4.25, "oxygen_bond_angstrom": 1.857, "share_of_its_oxygens_on_Si": 0.12, "share_of_its_oxygens_on_Hf": 0.62}, "Tl": {"effective_coordination_number": 3.86, "oxygen_bond_angstrom": 2.662, "share_of_its_oxygens_on_Si": 0.32, "share_of_its_oxygens_on_Hf": 0.63}}, "Si_O_Si_bridges": 46, "oxygens_on_one_Si": 4, "O_O_bonds": 0}, "structure_from_the_learned_potentials": {"cell_angstrom": [10.5, 10.5, 29.0], "elements": "O O O O Si O O Si O Si O Si O O O O O Si Si O O Si Si Si O Si O O O Si O O O Si Si O O O Si O Si O O Si O Si O O Si O O O O O Si O O O O O O Si O Si Si O O O Si O O Si O O Hf O O O O O Hf O Hf Hf O O O Hf Hf O Hf Hf O O Hf Hf O O O O O O O O O Hf O O Hf Hf O O O O O O O Hf O O O Hf Hf Hf O Hf Hf O O O Hf O O O Hf O O O Hf O Hf O Hf O Tl O O O O Tl O Tl Tl Ti O Ti Tl Tl O", "tags": "111010101100111010101010011111110101000001110000000000011001110011110001112212122212112122222111111122121221212212112121112111222212211221112122111111111111111", "positions_angstrom": [[2.862, 5.837, 11.643], [7.361, 8.098, 9.652], [9.491, 2.459, 12.156], [5.884, 2.443, 5.542], [9.958, 1.622, 10.861], [0.564, 1.267, 5.457], [7.201, 7.297, 12.2], [8.22, 1.629, 8.342], [9.115, 6.301, 9.611], [3.855, 5.385, 10.454], [4.979, 0.571, 7.308], [3.121, 4.092, 7.725], [5.939, 9.595, 11.604], [0.237, 9.209, 9.551], [10.363, 7.785, 11.613], [8.508, 2.124, 5.303], [8.494, 9.526, 11.317], [9.2, 8.319, 5.919], [1.414, 8.223, 9.022], [8.0, 7.351, 5.313], [5.708, 0.981, 9.869], [5.835, 0.018, 8.561], [7.189, 8.549, 11.236], [1.862, 1.843, 8.819], [3.276, 1.653, 5.673], [4.282, 7.872, 9.076], [8.615, 1.758, 9.9], [3.168, 4.98, 9.062], [0.343, 5.221, 11.629], [1.788, 4.895, 12.461], [7.592, 3.768, 13.392], [1.116, 6.726, 9.56], [7.012, 6.582, 7.59], [10.435, 6.441, 10.618], [3.934, 6.487, 6.212], [2.901, 8.564, 9.577], [9.583, 1.3, 7.539], [5.411, 6.386, 5.518], [4.66, 1.943, 6.492], [0.157, 7.94, 5.27], [6.974, 6.236, 5.989], [0.086, 0.244, 11.542], [3.096, 1.967, 9.871], [8.109, 2.302, 13.076], [1.915, 0.639, 7.728], [9.534, 1.0, 5.936], [1.792, 3.168, 7.857], [2.84, 7.321, 5.353], [8.152, 7.243, 8.551], [7.395, 0.229, 8.154], [2.162, 9.77, 5.467], [4.149, 7.168, 7.654], [7.429, 4.682, 5.671], [3.195, 5.057, 6.437], [1.643, 8.293, 5.85], [4.416, 1.488, 12.035], [4.764, 6.71, 10.144], [9.048, 9.944, 5.668], [7.467, 2.858, 7.584], [7.015, 1.428, 12.228], [4.541, 3.976, 10.969], [5.784, 0.732, 11.474], [4.41, 3.12, 7.581], [1.981, 0.748, 6.082], [3.557, 2.658, 11.279], [0.605, 2.033, 9.817], [5.302, 9.066, 8.858], [2.305, 3.336, 12.117], [7.337, 3.072, 5.976], [9.196, 7.953, 7.522], [1.437, 8.235, 7.447], [10.058, 9.304, 11.038], [0.77, 6.82, 16.173], [0.475, 5.815, 19.619], [2.189, 0.507, 23.302], [0.436, 6.905, 23.726], [9.053, 6.093, 17.984], [2.192, 9.753, 21.718], [7.368, 5.862, 19.85], [5.69, 9.761, 21.714], [9.188, 0.508, 23.3], [5.689, 7.234, 21.915], [7.43, 7.324, 18.476], [5.689, 0.51, 23.298], [5.642, 6.092, 17.92], [8.922, 0.753, 17.758], [5.689, 1.984, 21.908], [0.374, 7.214, 18.135], [7.44, 8.347, 22.198], [7.44, 4.465, 23.671], [5.688, 5.76, 23.303], [0.44, 3.093, 22.2], [3.94, 4.464, 23.675], [0.356, 8.574, 20.034], [2.193, 9.842, 19.65], [9.195, 9.899, 19.543], [3.906, 8.57, 20.046], [2.132, 8.576, 18.074], [5.689, 8.554, 18.151], [5.958, 0.835, 17.918], [0.439, 4.463, 23.671], [9.19, 7.229, 21.905], [7.534, 8.563, 20.044], [7.442, 6.907, 23.725], [9.13, 3.319, 18.118], [7.44, 3.097, 22.197], [2.189, 7.226, 21.912], [6.08, 3.566, 17.8], [3.938, 8.345, 22.202], [5.606, 4.655, 19.633], [7.439, 9.715, 23.673], [0.438, 9.712, 23.669], [3.739, 0.496, 19.283], [2.189, 1.976, 21.91], [3.585, 7.256, 16.1], [0.538, 0.556, 19.34], [3.937, 6.906, 23.73], [7.412, 2.022, 18.492], [9.19, 1.979, 21.91], [2.322, 5.921, 17.884], [10.29, 9.464, 15.084], [3.894, 7.36, 18.302], [3.938, 3.096, 22.2], [0.36, 2.233, 18.24], [0.58, 1.58, 16.32], [2.267, 4.581, 19.552], [2.188, 5.756, 23.303], [5.688, 4.512, 21.716], [3.938, 1.656, 23.726], [3.94, 9.714, 23.675], [9.543, 0.544, 15.802], [7.438, 1.658, 23.724], [9.186, 9.756, 21.715], [1.786, 5.328, 14.004], [5.58, 10.096, 19.479], [9.19, 4.506, 21.714], [0.439, 1.654, 23.729], [4.002, 3.42, 20.071], [9.182, 4.756, 19.591], [0.386, 3.342, 20.078], [9.189, 5.759, 23.297], [7.487, 0.591, 19.92], [0.44, 8.342, 22.197], [2.191, 4.505, 21.719], [3.814, 1.764, 16.915], [3.862, 4.597, 15.907], [3.944, 5.913, 19.756], [9.148, 8.56, 18.012], [2.039, 3.23, 18.085], [8.992, 4.448, 15.339], [7.365, 3.335, 20.079], [5.303, 6.759, 13.62], [7.294, 4.783, 11.194], [2.424, 5.924, 15.873], [8.487, 1.494, 14.446], [5.553, 4.852, 16.498], [2.221, 9.451, 15.259], [9.477, 7.372, 14.298], [6.705, 5.544, 15.43]]}, "structure_after_r2SCAN": {"cell_angstrom": [10.5, 10.5, 29.0], "elements": "O O O O Si O O Si O Si O Si O O O O O Si Si O O Si Si Si O Si O O O Si O O O Si Si O O O Si O Si O O Si O Si O O Si O O O O O Si O O O O O O Si O Si Si O O O Si O O Si O O Hf O O O O O Hf O Hf Hf O O O Hf Hf O Hf Hf O O Hf Hf O O O O O O O O O Hf O O Hf Hf O O O O O O O Hf O O O Hf Hf Hf O Hf Hf O O O Hf O O O Hf O O O Hf O Hf O Hf O Tl O O O O Tl O Tl Tl Ti O Ti Tl Tl O", "tags": "111010101100111010101010011111110101000001110000000000011001110011110001112212122212112122222111111122121221212212112121112111222212211221112122111111111111111", "positions_angstrom": [[2.779, 5.767, 11.639], [7.365, 8.115, 9.636], [9.49, 2.38, 12.174], [5.884, 2.443, 5.542], [9.957, 1.563, 10.868], [0.564, 1.267, 5.457], [7.024, 7.214, 12.14], [8.22, 1.629, 8.342], [9.084, 6.261, 9.549], [3.819, 5.37, 10.468], [4.979, 0.571, 7.308], [3.121, 4.092, 7.725], [5.887, 9.56, 11.563], [0.184, 9.153, 9.554], [10.357, 7.677, 11.564], [8.508, 2.124, 5.303], [8.466, 9.411, 11.406], [9.2, 8.319, 5.919], [1.389, 8.206, 9.017], [8.0, 7.351, 5.313], [5.699, 0.986, 9.853], [5.835, 0.018, 8.561], [7.127, 8.496, 11.228], [1.862, 1.843, 8.819], [3.276, 1.653, 5.673], [4.255, 7.872, 9.083], [8.625, 1.733, 9.897], [3.163, 4.964, 9.066], [0.28, 5.073, 11.424], [1.658, 4.77, 12.332], [7.5, 3.698, 13.279], [1.098, 6.686, 9.48], [7.012, 6.582, 7.59], [10.412, 6.369, 10.518], [3.934, 6.487, 6.212], [2.867, 8.557, 9.586], [9.583, 1.3, 7.539], [5.411, 6.386, 5.518], [4.66, 1.943, 6.492], [0.157, 7.94, 5.27], [6.974, 6.236, 5.989], [0.052, 0.164, 11.535], [3.123, 1.948, 9.831], [8.063, 2.244, 13.023], [1.915, 0.639, 7.728], [9.534, 1.0, 5.936], [1.792, 3.168, 7.857], [2.84, 7.321, 5.353], [8.152, 7.243, 8.551], [7.395, 0.229, 8.154], [2.162, 9.77, 5.467], [4.149, 7.168, 7.654], [7.429, 4.682, 5.671], [3.195, 5.057, 6.437], [1.643, 8.293, 5.85], [4.404, 1.461, 12.017], [4.703, 6.713, 10.165], [9.048, 9.944, 5.668], [7.467, 2.858, 7.584], [7.018, 1.343, 12.159], [4.516, 3.965, 10.983], [5.756, 0.694, 11.446], [4.41, 3.12, 7.581], [1.981, 0.748, 6.082], [3.556, 2.626, 11.249], [0.619, 1.98, 9.837], [5.277, 9.069, 8.863], [2.252, 3.244, 12.036], [7.337, 3.072, 5.976], [9.196, 7.953, 7.522], [1.437, 8.235, 7.447], [10.02, 9.217, 11.054], [0.296, 6.51, 15.978], [-0.047, 5.467, 19.371], [1.648, 0.156, 23.047], [-0.104, 6.554, 23.471], [8.535, 5.763, 17.754], [1.652, 9.402, 21.463], [6.842, 5.523, 19.602], [5.149, 9.41, 21.459], [8.648, 0.157, 23.045], [5.149, 6.882, 21.66], [6.901, 6.982, 18.228], [5.148, 0.159, 23.044], [5.11, 5.759, 17.714], [8.438, 0.422, 17.545], [5.148, 1.632, 21.654], [-0.144, 6.907, 17.934], [6.9, 7.996, 21.943], [6.899, 4.114, 23.416], [5.148, 5.409, 23.048], [-0.1, 2.742, 21.945], [3.4, 4.113, 23.42], [-0.185, 8.218, 19.774], [1.67, 9.53, 19.407], [8.658, 9.56, 19.307], [3.376, 8.248, 19.807], [1.605, 8.256, 17.843], [5.168, 8.225, 17.903], [5.441, 0.5, 17.65], [-0.101, 4.112, 23.416], [8.649, 6.878, 21.65], [7.012, 8.221, 19.784], [6.902, 6.556, 23.47], [8.638, 2.974, 17.874], [6.9, 2.746, 21.942], [1.649, 6.875, 21.657], [5.617, 3.259, 17.514], [3.398, 7.994, 21.947], [5.082, 4.305, 19.384], [6.899, 9.364, 23.418], [-0.103, 9.361, 23.414], [3.21, 0.17, 19.032], [1.649, 1.625, 21.655], [3.121, 6.985, 15.921], [-0.006, 0.226, 19.201], [3.397, 6.555, 23.475], [6.894, 1.677, 18.227], [8.65, 1.628, 21.655], [1.844, 5.601, 17.681], [9.782, 9.099, 14.742], [3.384, 7.039, 18.107], [3.398, 2.745, 21.945], [-0.147, 1.87, 18.054], [0.261, 0.972, 16.24], [1.753, 4.247, 19.31], [1.648, 5.405, 23.048], [5.148, 4.16, 21.461], [3.398, 1.305, 23.471], [3.4, 9.363, 23.42], [9.15, 0.14, 15.631], [6.898, 1.306, 23.468], [8.646, 9.405, 21.46], [1.464, 5.154, 13.857], [5.048, 9.778, 19.216], [8.65, 4.155, 21.459], [-0.101, 1.303, 23.474], [3.476, 3.073, 19.795], [8.655, 4.415, 19.347], [-0.137, 2.994, 19.837], [8.648, 5.408, 23.042], [6.951, 0.261, 19.672], [-0.1, 7.991, 21.942], [1.651, 4.154, 21.464], [3.281, 1.541, 16.604], [3.421, 4.314, 15.696], [3.436, 5.58, 19.554], [8.63, 8.246, 17.736], [1.477, 2.931, 17.815], [8.729, 4.265, 15.388], [6.831, 2.986, 19.818], [5.075, 7.093, 13.739], [7.207, 4.74, 11.154], [1.975, 5.654, 15.712], [8.328, 1.426, 14.406], [5.114, 4.584, 16.248], [1.742, 9.18, 15.05], [9.118, 6.976, 14.003], [6.261, 5.413, 15.239]]}, "run_times": ["melt and quench of 2 cells with the learned potential PET-MAD, 64 runs (159 atoms): 1,997 to 5,311 s each on 4 vCPUs (AMD EPYC, Intel Xeon).", "r²SCAN relaxation, 125 runs (159 atoms): 112 to 1,273 s each on 16 vCPUs (AMD EPYC, Intel Xeon).", "HSE06 single point, 4 runs (159 atoms): 459 to 720 s each on 16 vCPUs (AMD EPYC)."]}